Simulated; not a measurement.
{"step": "NH3* + O* → NH2* + OH*", "face": "Al₃Ti(110)", "about": "Part of a network of reactions for the thermal atomic layer deposition of Al3Ti on itself. The slab was cut from the crystal at rev-vdW-DF2's lattice (a = 3.833, c = 8.610 Å), and is 8.1 Å thick, with its lowest 57% of atoms held and Al outermost. In rev-vdW-DF2 it had the lowest surface energy of 23 endings of 9 low-index faces that aren't polar, each in its smallest cell, at chemical potentials midway between those of the film's equilibria with its two neighbouring solids. In rev-vdW-DF2's tests of this slab with Cl, CO and an adatom, a finer k-mesh than the energies' moved an energy of adsorption by up to 0.03 eV (1.9%), a wider cell (where the site was the same) by 0.007 eV (0.5%), and more held layers by 0.07 eV (4.5%), where the percentages are of those energies' mean size.", "method": "Plane-wave PAW DFT in our DFT code. rev-vdW-DF2 made the structures and vibrations, from starts that learned potentials proposed, and r²SCAN+rVV10, optB88-vdW and RPBE are single points on those structures. optB88-vdW is close kin to rev-vdW-DF2, so their agreement shows little, and RPBE has no dispersion, so it binds large fragments too weakly. A star marks what is adsorbed. Each fragment is alone in its cell on a clean face, where a film that grows is crowded and rough. Energies are electronic, with no zero-point energy unless they say so. The slab is Al66Ti18, with its lowest 48 atoms held, in a cell of 1.40 nm² by 25 Å, with a dipole correction. Its k-mesh is 2×2 shifted for structures and 3×3 shifted for energies, which are extrapolated from a Gaussian smearing of 0.2 eV. Each energy had a search for lower electronic states. rev-vdW-DF2's also tested for a magnet, and the other methods have spin only where it found one. Wavenumbers are with the slab held still, so by the reduced mass the stretch of a bond to one of its atoms is too low, by up to about half where that atom is much the lighter. Reactants and products are each at their lowest found, and apart, from runs that aren't among those timed here. Atoms count as bonded within 1.22 times the sum of their covalent radii plus 0.1 Å, and hollows of different stacking aren't told apart.", "search": "The learned potential PET-MAD began 18 scans and 40 guesses with the bonds half made, and refined the lowest, which it also tried at 24 other places. Another learned potential climbed from 32 copies of the lowest tops. DFT tried 4 of the lowest paths, and a lower one may exist. Moves between sites and conformers are taken to be faster than the step. One calculator jumped between all these structures, which is the likely cause of any warning on its trajectory's energy.", "known_errors": ["Against 15 barriers of small molecules on Ru, Rh, Ir and NiAl, derived from measurements (three are those of functionals that match molecular beams, one of them RPBE), the mean absolute error was 0.41 eV (46% of the mean size) in rev-vdW-DF2, 0.50 (55%) in r²SCAN+rVV10, 0.35 (39%) in optB88-vdW and 0.16 (18%) in RPBE. On average rev-vdW-DF2 put the 7 from the gas 0.56 eV (77%) too low, the 5 splittings on the surface 0.29 eV (31%) too low and the 3 recombinations 0.28 eV (22%) too high. In rev-vdW-DF2, 29 differences between them of over 0.2 eV (0.87 on average) were 58% off, and 86% had the right sign. So rev-vdW-DF2 missed our pass mark (0.2 eV and 25%, with differences under 50% off and 85% right in sign). RPBE met it. Trends between faces are barely tested. No measured case had a halogen, a precursor or a large ligand, or was on Mo or a silicide.", "A random 162 steps were searched again on PET-MAD alone, about three times as hard and from another seed. In rev-vdW-DF2 its top was over 0.1 eV lower (about 14% of a typical barrier) in 24, and that much higher in 11. Only 10 of the lower ones were converged saddles that lead to the products, and those were at most 0.5 eV lower.", "As a test of the program alone, VASP made r²SCAN+rVV10 single points on the same structures for 1099 steps of smaller fragments without spin. Its barriers differed from our DFT code's by a mean 0.004 eV (0.6% of their mean size), and by at most 0.03."], "outcome": "The top is a saddle that was converged on DFT's forces, with a negative curvature along its mode. DFT relaxations from its two sides gave the structures before and after it. Those could stop at 0.05 eV/Å, so either may be a shelf and no true minimum.", "top_above_the_reactants_eV": {"rev-vdW-DF2": 1.02, "r²SCAN+rVV10": 1.17, "optB88-vdW": 1.05, "RPBE": 0.99, "range": "0.18 eV, 17% of their mean size (0.15 eV without RPBE)"}, "reaction_energy_eV": {"rev-vdW-DF2": 0.34, "r²SCAN+rVV10": 0.3, "optB88-vdW": 0.38, "RPBE": 0.27, "range": "0.11 eV, 34% of their mean size (0.08 eV without RPBE)", "signs": "agree"}, "rates": {"about": "By transition-state theory, at kT/h over the highest in free energy of the top and the two sides, with no tunnelling, diffusion or count of equivalent paths. Where two fragments meet, a constant is per site, and is to be multiplied by both coverages. The adsorbate's atoms vibrate harmonically on a rigid slab, with imaginary modes and those under 50 cm⁻¹ raised to that, which understates the entropy of what is loosely bound.", "°C": [200, 300, 400], "forward": {"rev-vdW-DF2_zero_point_change_to_the_top_eV": -0.12, "rev-vdW-DF2_prefactor_over_the_top_at_300_°C_per_s": "2.3e+11", "log10_rate_constant_per_s": {"rev-vdW-DF2": [1.8, 3.4, 4.6], "r²SCAN+rVV10": [0.2, 2.1, 3.5], "optB88-vdW": [1.5, 3.2, 4.4], "RPBE": [2.1, 3.7, 4.8], "range": [1.9, 1.6, 1.3], "range_without_RPBE": [1.6, 1.3, 1.1]}}, "backward": {"rev-vdW-DF2_zero_point_change_to_the_top_eV": -0.09, "rev-vdW-DF2_prefactor_over_the_top_at_300_°C_per_s": "3.0e+12", "log10_rate_constant_per_s": {"rev-vdW-DF2": [6.2, 7.3, 8.0], "r²SCAN+rVV10": [4.2, 5.6, 6.6], "optB88-vdW": [6.3, 7.4, 8.1], "RPBE": [5.8, 6.9, 7.8], "range": [2.1, 1.8, 1.5], "range_without_RPBE": [2.1, 1.8, 1.5]}}}, "in_rev-vdW-DF2": {"apart": {"NH3*": "N to 1 Al", "O*": "O to 2 Al and 1 Ti", "NH2*": "N to 2 Al", "OH*": "O to 2 Al"}, "along_the_path": {"before": {"eV_against_the_top_on_the_structures_mesh": -0.98, "parting_N1–H4_Å": 1.03, "forming_H4–O5_Å": 4.5, "bonded": "N to 1 Al; O to 2 Al and 1 Ti"}, "top": {"eV_against_the_top_on_the_structures_mesh": 0.0, "parting_N1–H4_Å": 1.5, "forming_H4–O5_Å": 1.13, "bonded": "N to 1 Al; O to 2 Al"}, "after": {"eV_against_the_top_on_the_structures_mesh": -0.02, "parting_N1–H4_Å": 1.88, "forming_H4–O5_Å": 1.03, "bonded": "N to 1 Al; O to 2 Al"}}, "at_the_top": {"bonds_to_the_slab_Å": {"N1–Al(s)": [1.95], "O5–Al(s)": [1.85, 1.86]}, "own_bonds_Å": {"N1–H2": 1.03, "N1–H3": 1.03, "H4–O5": 1.13}, "bader_charge_e": -1.75, "bader_charges_e": {"N1": -1.39, "H2": 0.34, "H3": 0.34, "H4": 0.56, "O5": -1.6}, "work_function_eV": {"clean": 4.3, "with_it": 4.08}, "largest_move_of_a_slab_atom_Å": 0.55, "wavenumbers_cm-1": "417i 139 189 359 417 457 490 719 733 943 1273 1459 1510 3332 3418", "structure_Å": "N1 0.00 0.00 1.99; H2 0.65 -0.45 2.65; H3 -0.84 0.23 2.53; H4 0.56 1.34 1.62; O5 0.80 2.38 1.24; Al(s) -0.41 -0.98 0.35; Al(s) -0.52 2.87 0.05; Al(s) 2.24 2.77 0.12"}}, "run_times": ["a search for a fragment's poses with the learned potential PET-MAD (88 atoms): 188 s on 16 vCPUs (Intel Xeon).", "a search for a step's saddles with the learned potential PET-MAD (89 atoms): 724 s on 16 vCPUs (Intel Xeon).", "rev-vdW-DF2 search for a saddle and its ends in our DFT code, with the learned potential PET-MAD choosing the steps, 2 runs (89 atoms): 415 to 552 s each on 16 vCPUs (AMD EPYC, Intel Xeon).", "rev-vdW-DF2 relaxation of a slab in our DFT code (84 atoms): 22 s on 16 vCPUs (AMD EPYC).", "rev-vdW-DF2 single point on a slab in our DFT code, with a search for lower electronic states, 3 runs (84 to 89 atoms): 16 to 228 s each on 16 vCPUs (AMD EPYC).", "r²SCAN+rVV10 single point on a slab in our DFT code, with a search for lower electronic states, 2 runs (84 to 89 atoms): 87 to 144 s each on 16 vCPUs (AMD EPYC).", "optB88-vdW single point on a slab in our DFT code, with a search for lower electronic states, 2 runs (84 to 89 atoms): 23 to 45 s each on 16 vCPUs (AMD EPYC).", "RPBE single point on a slab in our DFT code, with a search for lower electronic states, 2 runs (84 to 89 atoms): 21 to 41 s each on 16 vCPUs (AMD EPYC, Intel Xeon).", "searches for saddles and their ends with a learned potential, and not DFT (89 atoms): 48 s on one shared H100.", "rev-vdW-DF2 force constants of an adsorbate by finite differences in our DFT code (89 atoms): 615 s on 16 vCPUs (Intel Xeon)."]}